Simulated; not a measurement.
{"formula": "TiMoNi6", "space_group": "Pmm2", "property": "orbital make-up of the electronic states", "method": {"name": "r²SCAN, with Löwdin's projections of the states", "program": "our DFT code", "known_error": "In our tests on 61 crystals, our DFT code and VASP agreed within 0.05 eV on a centre and 1 point on a share nine times in ten, but another choice of orbitals often changes a share by 10 to 60% of itself, and typically moves a centre by 0.1 eV, or by 0.3 for an early metal's d and 0.7 for a metal's p."}, "notes": ["Our DFT code projects the states on free atoms' orbitals, made orthogonal by Löwdin's method, and our own script averages over energy, so counts and shares are approximate.", "A shell's centre is the mean energy of the middle 80% of its filled states, over all its element's atoms, and its marks are the means around their 10% and 90% points. Its count includes its share of the bonds, so a formally empty shell has one too.", "Energies are from the Fermi level, and states are counted down to −12 eV, or −17 for Ti 3d and Mo 4d. A shell may have gaps between its marks, so its centre is a mean and needn't be a level. Weight in a distant band can pull a mark far out, and the centre too.", "Densities of states are of both spins, and are converged to about 5%, except beside narrow peaks and in dips. Those at the Fermi level are averaged over about 0.1 eV, so beside a steep edge they take in its tail.", "The rest of the states lies in shells that aren't named, such as most elements' outer s, or in no orbital, as between the atoms. Most metals' empty p shells aren't projected on, so their neighbours' counts and shares take in part of that weight."], "values": {"filled_shells": {"Ti 3d": {"electrons_per_atom": 3.0, "centre_eV": -2.61, "lower_mark_eV": -4.8, "upper_mark_eV": -0.7}, "Mo 4d": {"electrons_per_atom": 5.4, "centre_eV": -3.37, "lower_mark_eV": -5.2, "upper_mark_eV": -0.8}, "Ni 3d": {"electrons_per_atom": 8.8, "centre_eV": -2.23, "lower_mark_eV": -4.0, "upper_mark_eV": -0.8}}, "states_at_the_fermi_level_per_eV_per_atom": 0.76, "mean_states_per_eV_per_atom_in_ranges_from_the_fermi_level": {"−1.5 to 0 eV": 1.51, "−0.3 to 0 eV": 0.76, "0 to 0.3 eV": 0.7, "0 to 1.5 eV": 0.73}, "shares_at_the_fermi_level_percent": {"Ni 3d": 60, "Mo 4d": 19, "Ti 3d": 9, "the rest": 12}, "states_at_the_fermi_level_per_eV_per_atom_of_its_element": {"Ti 3d": 0.52, "Mo 4d": 1.15, "Ni 3d": 0.61}}, "structure": {"cell": {"a": 4.146, "b": 4.997, "c": 4.437}, "sites": [["Ti", "1a", 0, 0, 0], ["Mo", "1d", 0.5, 0.5, 0.3056], ["Ni", "1b", 0, 0.5, 0.9815], ["Ni", "1c", 0.5, 0, 0.3344], ["Ni", "2g", 0, 0.2512, 0.492], ["Ni", "2h", 0.5, 0.2525, 0.813]], "relaxed_in": "r²SCAN", "starting_structure": "a calculated one, made by putting other elements into a structure from the Materials Project or the Crystallography Open Database and relaxing it with the learned potential PET-OMat"}, "ground_state": {"method": "r²SCAN", "program": "our DFT code", "energy_above_hull_meV_per_atom": 18, "magnetic_order": "none"}, "notes_on_the_results": {"notes": ["Within 1.5 eV of the Fermi level the density of states, per eV and atom and averaged over about 0.1 eV, is highest (2.57) at −1.15 eV. Within 1.5 eV of the Fermi level it is lowest (0.55) at +0.40 eV."]}, "run_times": {"this_property": ["Our DFT code, r²SCAN single point with density of states (8 atoms, 504 k-points, 3,120-point k-mesh for the density of states): 46 s on 16 vCPUs (AMD EPYC)."]}}